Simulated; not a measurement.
{"formula": "MgB12C2", "space_group": "C2/c", "property": "band gap", "method": {"name": "HSE06, without phonons or spin–orbit coupling, but for the values that name the coupling", "program": "dft", "known_error": "In our tests on 150 semiconductors to which it gave 1 to 4 eV, HSE06 missed the measured gap by 0.3 eV on average, and was up to about 1 eV too narrow in ionic ones."}, "notes": ["HSE06's band edges were sought on its k-mesh, at points where the ground state's bands lie at or near their edges, and where its own levels pointed to a narrower gap. So a place that symmetry doesn't fix is usually taken from those bands, and is only rough.", "Coordinates of k are in the reciprocal axes of the conventional cell."], "structure": {"cell": {"a": 7.243, "b": 8.759, "c": 7.239, "beta": 105.33}, "sites": [["Mg", "4e", 0, 0.1672, 0.25], ["B", "8f", 0.0752, 0.2529, 0.9786], ["B", "8f", 0.103, 0.083, 0.8523], ["B", "8f", 0.1026, 0.4239, 0.8534], ["B", "8f", 0.1303, 0.3611, 0.6201], ["B", "8f", 0.1312, 0.1442, 0.6184], ["B", "8f", 0.2283, 0.2504, 0.8254], ["C", "8f", 0.2471, 0.0406, 0.4977]], "relaxed_in": "r²SCAN", "starting_structure": "a calculated one from the Open Quantum Materials Database"}, "values": {"band_gap_eV": 3.28, "gap_type": "indirect", "valence_top_at": "near k = (0, 0.49, 0)", "conduction_bottom_at": "zone-boundary point k = (0, 1, 0)", "least_direct_gap_eV": 3.47, "least_direct_gap_at": "zone-boundary point k = (0, 1, 0)", "band_gap_with_spin_orbit_eV": 3.28}, "ground_state": {"method": "r²SCAN", "program": "dft", "energy_above_hull_meV_per_atom": 0, "band_gap_eV": 2.67, "magnetic_order": "none"}, "notes_on_the_results": {"notes": ["Spin–orbit coupling doesn't change the gap in r²SCAN on this structure, and so is taken not to change HSE06's."]}, "run_times": {"this_property": ["HSE06 single point with band energies (30 atoms, 45 k-points, bands at 11 k-points): 34 s on 16 vCPUs (AMD EPYC).", "r²SCAN+SOC single point with band energies (30 atoms, 45 k-points, with a search for the band edges over many further k-points): 19 s on 16 vCPUs (AMD EPYC).", "Together these used 14 vCPU-minutes.", "Of these, the runs added for a study of the band edges with spin–orbit coupling (methods run: r²SCAN+SOC) used 5.1 vCPU-minutes.", "A calculation may also rest on runs that weren't added for it."]}}